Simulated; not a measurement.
{"formula": "Fe5ZnGa2", "space_group": "I4/mmm", "property": "relaxed structure and formation energy", "method": {"name": "r²SCAN", "program": "dft", "known_error": "On magnetic metals in our tests, it missed measured formation enthalpies by 0.08 eV per atom and volumes by 2% on average. Its competing phases and elements may have used any of our builds. Put on one zero, their energies agreed within 0.13 meV per atom in nine of ten, but about one magnetic run in fifty ended in another state."}, "notes": ["A learned potential took the relaxation's first steps, and DFT finished it. No distortion of lower symmetry was looked for, except any that an order of spins or orbitals brings, so the crystal may be unstable against one.", "The hull is built from a list of measured and predicted phases of these elements, in the same method. Most of those were relaxed by a learned potential and then loosely by DFT, which in a few left the potential's cell as it was.", "In our tests the cohesive energies of 22 transition metals missed by 0.4 eV per atom on average, and a compound carries its elements' errors in proportion.", "The states at the Fermi level are averaged over about 0.1 eV.", "A label such as Fe1 counts that element's sites, in the structure's order.", "Our list of phases has no other structure of this formula, so none was compared.", "r²SCAN puts the magnetic metals Cr, Fe and Co too low in energy beside many of their compounds, so one that has been made can seem unstable, most of all where that element is among its competing phases. In our tests, the formation energies of CoSb, Co₂P, Zr₂Co, HfCo₂, FeGe, FeSi and Cr₃Si lay about 0.1 to 0.2 eV per atom above measured ones, but those of Pt's alloys with Cr or Fe (CrPt₃, FePt, FePt₃ and Fe₃Pt) lay about as far below.", "r²SCAN can give a metal moments that are too large, or that the real one lacks, and can choose the wrong order."], "values": {"formation_energy_eV_per_atom": -0.086, "energy_above_hull_meV_per_atom": 23, "cohesive_energy_eV_per_atom": 3.9, "band_gap_eV": 0.0, "states_at_fermi_level_per_eV_per_atom": 0.43, "unenhanced_sommerfeld_coefficient_mJ_per_K2_per_mol_of_atoms": 1.01, "density_g_per_cm3": 8.06, "volume_Å3_per_atom": 12.46, "magnetic_order": "ferromagnetic", "kind_of_order_is_decided_in_this_method": true, "net_moment_μB_per_formula_unit": 12.49, "dimensions_of_bonding": 3, "is_polar": false, "nearest_neighbours_Å": {"Fe–Fe": 2.58, "Fe–Ga": 2.58, "Zn–Ga": 2.58}, "neighbours": {"Fe1": "4 Ga at 2.58 Å and 8 Fe at 2.61 Å [cuboctahedron]", "Fe2": "6 Fe (4 at 2.58 and 2 at 2.61 Å), 2 Zn at 2.61 Å and 4 Ga at 2.61 Å [cuboctahedron]", "Zn": "4 Ga at 2.58 Å and 8 Fe at 2.61 Å [cuboctahedron]", "Ga": "10 Fe (2 at 2.58 and 8 at 2.61 Å) and 2 Zn at 2.58 Å [cuboctahedron]"}, "shortest_distances_of_other_pairs_Å": {"Ga–Ga": 3.65}, "lowest_mixture_of_other_formulas": [{"formula": "Fe3Ga", "space_group": "Pm-3m", "share_of_atoms": 0.778, "formation_energy_eV_per_atom": -0.126, "structure_is_from": "the Materials Project"}, {"formula": "Zn", "share_of_atoms": 0.125}, {"formula": "Fe3Ga4", "space_group": "C2/m", "share_of_atoms": 0.097, "formation_energy_eV_per_atom": -0.113, "structure_is_from": "the Materials Project"}], "energy_above_that_mixture_meV_per_atom": 23}, "structure": {"cell": {"a": 5.158, "c": 7.492}, "sites": [["Fe", "2a", 0, 0, 0], ["Fe", "8f", 0.25, 0.25, 0.25], ["Zn", "2b", 0, 0, 0.5], ["Ga", "4c", 0, 0.5, 0]], "relaxed_in": "r²SCAN", "before_relaxation": {"source": "a calculated one from the Alexandria database", "space_group": "I4/mmm", "cell": {"a": 5.189, "c": 7.355}, "sites": [["Fe", "2a", 0, 0, 0], ["Fe", "8f", 0.25, 0.25, 0.25], ["Zn", "2b", 0, 0, 0.5], ["Ga", "4c", 0, 0.5, 0]]}}, "notes_on_the_results": {"notes": ["The formation energy is relative to ferromagnetic bcc Fe, hcp Zn and α-Ga."]}, "run_times": {"relaxation_and_ground_state": ["The learned potential PET-OMat, first guess at the structure, which DFT may not use (8 atoms): 9 s on 4 vCPUs (AMD EPYC).", "r²SCAN single point, 13 runs: from 8 s (8 atoms, 5×5×5 k-mesh, spin-polarised) to 55 s (16 atoms, 150 k-points, spin-polarised, light settings) on 4 vCPUs (AMD EPYC), summing to 4.2 min.", "r²SCAN single point, 4 runs (16 atoms, spin-polarised): from 11 s to 19 s (both of those: 216 k-points, light settings) on 16 vCPUs (AMD EPYC), summing to 61 s.", "r²SCAN relaxation, 5 runs (spin-polarised): from 10 s (8 atoms, 7×7×7 k-mesh, 8 steps) to 55 s (16 atoms, 245 k-points, 13 steps) on 16 vCPUs (AMD EPYC), summing to 2.1 min.", "r²SCAN single point with band energies (8 atoms, 10×10×10 k-mesh, bands at 200 k-points, spin-polarised): 14 s on 16 vCPUs (AMD EPYC).", "Together these used 72 vCPU-minutes."]}}